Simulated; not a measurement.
{"formula": "C14H16N2O3", "space_group": "P-1", "property": "refractive index and optical absorption", "method": {"name": "r²SCAN+rVV10 by independent particles, moved to HSE06's gap, without excitons, local fields, phonons or spin–orbit coupling", "program": "dft", "known_error": "In our tests on three crystals of molecules or rare-gas atoms the refractive index was 6 to 9% too high, partly because their relaxed cells are denser than the measured ones."}, "notes": ["Local fields, which are strong in a molecule or a molecular ion, would lower the index most along its bonds, and can halve the birefringence, though they hardly changed a carbonate's.", "The onsets rest on HSE06's gap, which is too narrow in such crystals, and leave out excitons, which lower a real edge and so take back much of that error, or reverse it. In our two tests, that gap lay 0.3 and 0.4 eV above the measured edge of absorption.", "Coordinates of k are in the reciprocal axes of the conventional cell.", "The remaining notes are on the crystal's structure and ground state.", "In a crystal of molecules, the gap in r²SCAN+rVV10 was typically 35 to 45% narrower than by G₀W₀ in our tests."], "structure": {"cell": {"a": 7.411, "b": 8.313, "c": 11.411, "alpha": 69.87, "beta": 84.88, "gamma": 66.7}, "sites": [["C", "2i", 0.0001, 0.1291, 0.1325], ["C", "2i", 0.1263, 0.6841, 0.9524], ["C", "2i", 0.2046, 0.2561, 0.7133], ["C", "2i", 0.2344, 0.5009, 0.5406], ["C", "2i", 0.2411, 0.5247, 0.9197], ["C", "2i", 0.2504, 0.932, 0.5418], ["C", "2i", 0.2516, 0.4078, 0.4579], ["C", "2i", 0.2518, 0.6751, 0.4974], ["C", "2i", 0.285, 0.4846, 0.3316], ["C", "2i", 0.2916, 0.7477, 0.3733], ["C", "2i", 0.3049, 0.373, 0.2516], ["C", "2i", 0.3075, 0.6535, 0.2907], ["C", "2i", 0.3267, 0.3859, 0.0296], ["C", "2i", 0.4645, 0.1906, 0.0511], ["H", "2i", 0.088, 0.9398, 0.8048], ["H", "2i", 0.0858, 0.0394, 0.0796], ["H", "2i", 0.0987, 0.141, 0.1918], ["H", "2i", 0.0865, 0.2463, 0.6687], ["H", "2i", 0.1415, 0.0349, 0.4664], ["H", "2i", 0.1766, 0.2326, 0.8118], ["H", "2i", 0.2279, 0.9759, 0.6231], ["H", "2i", 0.2365, 0.2757, 0.4884], ["H", "2i", 0.2567, 0.5145, 0.8271], ["H", "2i", 0.3111, 0.8781, 0.3409], ["H", "2i", 0.3472, 0.1542, 0.7011], ["H", "2i", 0.3367, 0.712, 0.1944], ["H", "2i", 0.3979, 0.9157, 0.5102], ["H", "2i", 0.3988, 0.0923, 0.1033], ["H", "2i", 0.4018, 0.8446, 0.8958], ["H", "2i", 0.5045, 0.1726, 0.9608], ["O", "2i", 0.202, 0.4392, 0.6634], ["O", "2i", 0.2293, 0.7581, 0.5834], ["O", "2i", 0.3554, 0.2039, 0.2929], ["N", "2i", 0.1413, 0.6496, 0.0738], ["N", "2i", 0.2651, 0.4654, 0.122]], "relaxed_in": "r²SCAN+rVV10", "starting_structure": "a measured one from the Crystallography Open Database"}, "values": {"refractive_index_at_long_wavelengths": 1.78, "electronic_permittivity": 3.15, "refractive_index_at_589_nm": 1.84, "refractive_index_at_589_nm_by_polarisation": {"at 13° from a": 1.57, "at 43° from b": 1.89, "at 22° from c": 2.02}, "birefringence_at_long_wavelengths": 0.366, "birefringence_at_589_nm": 0.447, "abbe_number": 15, "onset_of_direct_absorption_at_1_per_μm_eV": 3.46, "onset_above_band_gap_eV": 0.08, "onset_of_direct_absorption_at_10_per_μm_eV": 3.6, "direct_absorption_at_589_nm_per_μm": 0, "efficiency_of_an_ideal_solar_cell_0.5_μm_thick_by_direct_absorption_percent": 1.4}, "ground_state": {"method": "r²SCAN+rVV10", "program": "dft", "energy_above_hull_meV_per_atom": 222, "magnetic_order": "none"}, "notes_on_the_results": {"notes": ["Every transition is moved up by 0.80 eV, which makes the least direct gap 3.40 eV, as in HSE06. The band gap in HSE06 is 3.38 eV, and without phonons nothing is absorbed between the two.", "The transition across r²SCAN+rVV10's least direct gap, at the zone-boundary point k = (0, 0.5, 0.5), is forbidden or nearly so: its Kane energy 2|p|²/m is under 0.01 eV. The first transition at that point whose mean Kane energy is 1 eV or more lies 1.42 eV higher.", "Some polarisation reaches 1 per μm at 3.43 eV, and each has done so by 4.25 eV. But they don't all reach it at once until 4.95 eV.", "Up to 10 eV, the mean ε₂, smoothed by 0.1 eV, has 5 peaks, of which the lowest in energy and the most prominent are 2.0 at 3.9 eV, 2.9 at 5.0 eV, 2.6 at 6.3 eV and 1.7 at 7.9 eV.", "The remaining notes are on the crystal's structure and ground state.", "Its volume ends 5% smaller than in the measured structure from which it began. The calculation leaves out thermal and zero-point expansion."]}, "run_times": {"this_property": ["HSE06 single point with band energies (70 atoms, 18 k-points, bands at 7 k-points): 18 s on 32 vCPUs (AMD EPYC).", "r²SCAN+rVV10 single point with independent-particle optics (70 atoms, 32 k-points, 256 bands, k·p interpolation between the k-points): 66 s on 16 vCPUs (Intel Xeon).", "r²SCAN+rVV10 single point with independent-particle optics (70 atoms, 32 k-points, 1 k-point for the optics, 95 empty bands): 42 s on 16 vCPUs (Intel Xeon).", "Together these used 38 vCPU-minutes."]}}